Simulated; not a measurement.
{"formula": "TiRh3", "space_group": "Pm-3m", "property": "relaxed structure and ground state", "method": {"name": "PBE+D3", "program": "dft", "in_general": "The crystal is relaxed with density functional theory in a plane-wave PAW code, using PBE+D3, with spin. That is PBE, a GGA functional, with the D3(BJ) correction for dispersion forces. DFT starts from a learned potential's guess (PET-MAD or PET-OMat) where that lies near the starting structure, and from the starting structure too where the guess goes far. A few collinear magnetic orders are tried wherever a moment survives, and the relaxation keeps the starting symmetry unless such an order lowers it. All this is at 0 K, for perfectly ordered crystals, without zero-point energy, spin–orbit coupling or a Hubbard U."}, "values": {"volume_Å3_per_atom": 13.79, "density_g_per_cm3": 10.73, "formation_energy_eV_per_atom": -0.649, "band_gap_eV": 0.0, "magnetic_order": "none"}, "structure": {"cell": {"a": 3.807}, "sites": [["Ti", "1a", 0, 0, 0], ["Rh", "3c", 0, 0.5, 0.5]], "relaxed_in": "PBE+D3", "starting_structure": "a measured one from the Crystallography Open Database", "before_relaxation": {"space_group": "Pm-3m", "cell": {"a": 3.822}, "sites": [["Ti", "1a", 0, 0, 0], ["Rh", "3c", 0, 0.5, 0.5]]}}, "measured": ["Measured at an unlisted temperature: a = 3.822 Å (Transactions of the American Institute of Mining, Metallurgical and Petroleum Engineers 215, 976, 1959; COD 1537861). The relaxed volume is 1.2% smaller."], "notes_on_the_results": {"notes": ["Relaxed TiRh₃: space group Pm-3m, 4 atoms in the primitive cell, 13.79 Å³ per atom, 10.73 g/cm³", "Neighbours: Ti has 12 Rh at 2.69 Å [cuboctahedron]. Rh has 4 Ti at 2.69 Å and 8 Rh at 2.69 Å [cuboctahedron]. The shortest Ti–Ti distance is 3.81 Å.", "Formation energy: −0.649 eV per atom, from ω-Ti (space group P6/mmm; PBE+D3 puts this form 15 meV per atom lower than hcp Ti) and fcc Rh (space group Fm-3m).", "Magnetism: no moments. No lower state came from starting with parallel or opposed spins.", "Band gap (PBE+D3): none, so it is a metal. The density of states at the Fermi level, averaged over about 0.1 eV, is 0.88 per eV per atom."]}, "run_times": {"this_calculation": ["PBE+D3 single point, 17 runs: from 3 s (4 atoms, 256 k-points, spin-polarised) to 24 s (8 atoms, 432 k-points, spin-polarised, light settings) on 4 vCPUs (Intel Xeon), summing to 2.1 min.", "PBE+D3 relaxation, 2 runs (4 atoms, 5 steps): 4 s (686 k-points) and 9 s (4,000 k-points) on 4 vCPUs (Intel Xeon).", "PBE+D3 single point with band energies (4 atoms, 864 k-points, bands at 140 k-points): 6 s on 4 vCPUs (Intel Xeon).", "s-dftd3, D3 dispersion energies at several volumes (4 atoms): 1 s on 4 vCPUs (AMD EPYC).", "Together these used 9.7 vCPU-minutes."]}}